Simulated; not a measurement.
{"formula": "CaPt2Ga4", "space_group": "Pnma", "property": "electric field gradients and quadrupole couplings", "method": {"name": "r²SCAN", "program": "dft", "known_error": "These runs use's own PAW data, which differ from the ground state's."}, "notes": ["The gradients are for atoms at rest. Vzz is the tensor's principal value of largest size. A coupling is the size of eQVzz/h, for the isotope's tabulated quadrupole moment Q (Stone, IAEA, INDC(NDS)-0833, 2021). A site's number counts its element's sites in the structure's order.", "Spin–orbit coupling is left out, which can move the gradients at and beside Pt. In our tests it moved some heavy elements' by next to nothing, and Bi's in Bi₂Se₃ by over half."], "caution": "Some of these results are doubtful; see the notes after them.", "structure": {"cell": {"a": 17.002, "b": 4.325, "c": 6.666}, "sites": [["Ca", "4c", 0.1417, 0.25, 0.018], ["Pt", "4c", 0.2143, 0.25, 0.5285], ["Pt", "4c", 0.4648, 0.25, 0.7484], ["Ga", "4c", 0.0669, 0.25, 0.4734], ["Ga", "4c", 0.3116, 0.25, 0.2295], ["Ga", "4c", 0.3143, 0.25, 0.8224], ["Ga", "4c", 0.462, 0.25, 0.3512]], "relaxed_in": "r²SCAN", "starting_structure": "a calculated one from the Alexandria database"}, "values": {"sites": {"Ca": {"Vzz_1e21_V_per_m2": 1.67, "asymmetry": 0.53, "isotope": "43Ca", "quadrupole_coupling_size_MHz": 1.65, "highest_NQR_line_MHz": 0.342}, "Pt1": {"Vzz_1e21_V_per_m2": -7.31, "asymmetry": 0.11, "Vzz_axis": "along b"}, "Pt2": {"Vzz_1e21_V_per_m2": 10.9, "asymmetry": 0.31, "Vzz_axis": "towards a neighbouring Ga"}, "Ga1": {"Vzz_1e21_V_per_m2": -4.9, "asymmetry": 0.74, "isotope": "69Ga", "quadrupole_coupling_size_MHz": 20.3, "highest_NQR_line_MHz": 11.0}, "Ga2": {"Vzz_1e21_V_per_m2": 3.51, "asymmetry": 0.18, "isotope": "69Ga", "quadrupole_coupling_size_MHz": 14.5, "highest_NQR_line_MHz": 7.3}, "Ga3": {"Vzz_1e21_V_per_m2": -1.99, "asymmetry": 0.81, "isotope": "69Ga", "quadrupole_coupling_size_MHz": 8.24, "highest_NQR_line_MHz": 4.55}, "Ga4": {"Vzz_1e21_V_per_m2": 5.83, "asymmetry": 0.25, "isotope": "69Ga", "quadrupole_coupling_size_MHz": 24.1, "highest_NQR_line_MHz": 12.2}}}, "ground_state": {"method": "r²SCAN", "program": "dft", "energy_above_hull_meV_per_atom": 10, "magnetic_order": "none"}, "notes_on_the_results": {"notes": ["By Löwdin's projections in the DFT code, Pt1's d orbitals hold 8.98 electrons, and dxy + dx²−y² − (dxz + dyz)/2 − dz² is +0.05, with z along the axis of Vzz; Pt2's d orbitals hold 9.00 electrons, and dxy + dx²−y² − (dxz + dyz)/2 − dz² is −0.04, with z along the axis of Vzz. These counts move charge from anions to cations, so they compare only between sites with like neighbours, and to about 0.03 electron. A positive imbalance makes Vzz more positive, but uneven p orbitals, which aren't counted, often outweigh it.", "The gradient at Pt1 and Pt2 is what is left of large parts that cancel.", "At Ca, Ga1, Ga2, Ga3 and Ga4, a coarser mesh of k-points may change the gradient by up to a quarter, or by 0.04 × 10²¹ V/m² where it is small.", "We haven't compared a gradient at Pt1 and Pt2 with measurement, so the known error doesn't cover it.", "Where the asymmetry is near 1, Vzz's sign and axis say little."]}, "run_times": {"this_property": ["r²SCAN single point with electric field gradients (28 atoms, 192 k-points): 71 s on 4 vCPUs (Intel Xeon).", "r²SCAN single point with electric field gradients on a coarser k-mesh as a check (28 atoms, 112 k-points): 2.7 min on 4 vCPUs (Intel Xeon).", "r²SCAN single point (28 atoms, 192 k-points): 74 s on 16 vCPUs (Intel Xeon).", "Together these used 35 vCPU-minutes."]}}